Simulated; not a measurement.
{"formula": "Ba2SrGa2", "space_group": "Immm", "property": "Bader charges", "method": {"name": "r²SCAN, with Bader's analysis of the density", "program": "our DFT code", "known_error": "In our tests on over 100 crystals, our DFT code's and VASP's mean charges of an element differed by 0.01 e in the median, and by about 0.3 e at most, in perchlorates, where our DFT code's match a calculation with all the electrons."}, "notes": ["A Bader charge is not an oxidation state: in a salt it's usually smaller, and in an alloy it also counts how the atoms share the space.", "Our own script averages the atoms' charges, and gives any maximum of the density on a bond between two like atoms of a non-metal or metalloid to those atoms.", "Electrons between the atoms, as in an electride, count as an atom's unless the density has a maximum there."], "values": {"mean_charges_e": {"Ba": 0.99, "Sr": 1.13, "Ga": -1.56}, "mean_basin_volumes_Å3": {"Ba": 32.7, "Sr": 27.2, "Ga": 44.1}}, "structure": {"cell": {"a": 5.656, "b": 7.339, "c": 8.706}, "sites": [["Ba", "4i", 0, 0, 0.2867], ["Sr", "2b", 0, 0.5, 0.5], ["Ga", "4g", 0, 0.3273, 0]], "relaxed_in": "r²SCAN", "starting_structure": "a calculated one from the Alexandria database"}, "ground_state": {"method": "r²SCAN", "program": "our DFT code", "energy_above_hull_meV_per_atom": 57, "magnetic_order": "none"}, "run_times": {"this_property": ["Our DFT code, r²SCAN single point with Bader charges (5 atoms, 576 k-points): 15 s on 4 vCPUs (AMD EPYC)."]}}